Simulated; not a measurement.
{"material": "amorphous SiO₂/largely crystalline HfO₂ with an oxide layer of 50% Nb and 50% Tm, at 10.9×10¹⁴ cations/cm²", "family": "thinner and thicker dipole layers between amorphous silica and largely crystalline hafnia", "design": {"dopant": "Nb", "codopant": "Tm", "share": 50, "cations": 12}, "added_cations_1e14_per_cm2": {"Nb": 5.44, "Tm": 5.44}, "method": "Learned potentials made this structure. NEP89 quenched the two films, and PET-MAD relaxed them, and then, with every mass set to 25 u, melted the middle of the stack at 5000 K, held it at 3200 K for 4.5 ps, cooled it to 1400 K in 9 ps and then to 100 K, and relaxed it. r²SCAN in our DFT code at 500 eV (PAW, Γ point, dipole correction) then relaxed it for up to 12 steps, towards 0.12 eV/Å. Atoms tagged 0 stayed where the potentials put them, and those tagged 2 moved as one body. The undoped stacks' and crystalline oxides' values were calculated beforehand in our DFT code, with the same PAW files. A threshold shift is the vacuum step of a blank, which is the same stack with a layer of HfO₂, less this stack's. The learned potential is poor for open 4f shells, so it melted Lu in place of Tm, and only the DFT relaxation tells the two apart. There Tm is trivalent, with its 4f electrons held in the core, so their levels are left out of the gap. The blank's layer has as many cations as this one. What HSE06 adds to the blank is taken from a blank with eight. No cell was tested for whether bonds still join the silica to the hafnia.", "check_against_measurements": "At this dose the method failed its check. With La, Al and Y, mean shifts from the blank were 0.37 V off, where predicting no shift gives 0.29, though the three came out in the measured order. From the stack with no layer, which wasn't the check's zero, they were 0.20 V off. The measured values were interpolated or scaled from other doses, and the other elements and quantities are unchecked at this one. No measured shift was compared for Nb. No measured shift was compared for Tm.", "limits": "There is no silicon channel, gate metal or fixed charge, and the layer was put at the interface by hand. The potentials have no explicit long-range electrostatics. PET-MAD's energies favour large dipoles more than r²SCAN's do, so it probably exaggerates differences between layers. The slab's free faces can set its gap. The melt's height is fixed by an assumed volume for each oxide, which the added thickness mostly repeats.", "note": "This is one small glass. Its step scatters from glass to glass by 0.6 to 1.2 V, depending on the layer, so only the mean of many is a prediction. A state's shares are as our DFT code divides it among the atoms, and another division would give other shares.", "caution": "Some of these results are doubtful; see the notes after them.", "zero_of_the_shifts": "The blank only adds HfO₂ to HfO₂, which should shift nothing, yet its vacuum step lies 0.41 ± 0.05 V from that of the stack with no layer, for an unknown cause. So the zero of these shifts is unsure by about that much, and those from the blank were mostly more negative than the measured ones. This layer's mean shift is negative from the blank and positive from the stack with no layer, so the calculation doesn't show which way it moves a threshold.", "threshold_shift_of_all_cells_V": {"mean": -0.107, "standard_error": 0.078, "cells": 128, "mean_from_the_stack_with_no_layer": 0.303}, "r2SCAN": {"vacuum_step_hafnia_less_silica_eV": -1.636, "slab_gap_eV": 3.095, "highest_filled_state_shares": {"O": 0.94, "Si": 0.0, "Hf": 0.06, "Nb": 0.0, "Tm": 0.0}, "lowest_empty_state_shares": {"O": 0.32, "Si": 0.01, "Hf": 0.02, "Nb": 0.64, "Tm": 0.01}, "threshold_shift_V": -0.287, "largest_force_left_eV_per_angstrom": 0.556, "dopants": {"Nb": {"effective_coordination_number": 4.66, "oxygen_bond_angstrom": 1.919, "share_of_its_oxygens_on_Si": 0.25, "share_of_its_oxygens_on_Hf": 0.43}, "Tm": {"effective_coordination_number": 5.78, "oxygen_bond_angstrom": 2.234, "share_of_its_oxygens_on_Si": 0.17, "share_of_its_oxygens_on_Hf": 0.57}}, "Si_O_Si_bridges": 43, "oxygens_on_one_Si": 10, "O_O_bonds": 0}, "structure_from_the_learned_potentials": {"cell_angstrom": [10.5, 10.5, 31.0], "elements": "O O O O O O Si O Si Si Si O O O O O Si Si Si O O O O O O Si Si Si O O O Si O O O O Si O O O O Si O O O O Si Si O O Si Si O O Si O O O O O Si Si Si Si O O O Si O O O Si O O Hf O O Hf Hf Hf O O O Hf O O O O Hf O O O Hf O O Hf O O O O Hf O Hf O O Hf O O O O O O Hf Hf Hf O Hf Hf O O O Hf Hf O Hf O O O Hf O Hf O O O O O O O O Hf Hf O O Hf O O O O O O O Nb Nb O Nb O O O Nb Tm O Tm O O Tm O O O Tm Nb Nb O O O O O Tm O Tm O", "tags": "010001100100101110101101100111011110100001101111011100001100000110101010222211121121122122122121222111221222211122111111122211121211212121222211111111111111111111111111111111111111", "positions_angstrom": [[2.609, 7.785, 8.281], [7.74, 5.343, 11.467], [5.663, 5.964, 8.498], [4.306, 8.141, 6.333], [8.296, 1.01, 6.169], [8.007, 8.259, 11.884], [6.971, 1.826, 12.67], [8.242, 5.737, 7.493], [5.286, 4.387, 8.432], [0.063, 5.224, 14.196], [10.488, 8.053, 6.447], [6.395, 3.799, 7.422], [2.772, 1.362, 11.859], [2.153, 3.563, 5.713], [6.094, 3.909, 9.846], [1.149, 9.728, 9.586], [2.105, 1.337, 13.344], [8.825, 5.439, 6.006], [1.264, 8.134, 9.158], [3.838, 4.085, 7.77], [4.711, 1.013, 10.131], [3.036, 2.464, 14.097], [0.274, 1.742, 6.002], [9.416, 10.331, 10.73], [4.934, 10.277, 15.038], [6.728, 1.001, 6.5], [0.624, 3.317, 6.247], [4.008, 9.656, 13.916], [7.723, 7.103, 9.705], [7.386, 2.4, 14.112], [6.477, 1.127, 8.127], [5.771, 0.198, 9.241], [1.153, 4.296, 15.011], [7.585, 0.31, 12.56], [5.372, 1.936, 12.467], [6.797, 8.0, 7.517], [0.122, 3.51, 9.403], [1.538, 8.068, 5.929], [9.853, 0.628, 8.197], [2.889, 5.972, 6.258], [6.051, 10.086, 6.076], [1.466, 5.766, 11.322], [0.44, 1.976, 9.952], [4.785, 4.361, 5.353], [4.47, 10.006, 12.387], [1.016, 4.538, 10.326], [4.329, 0.969, 11.688], [10.498, 0.415, 9.657], [9.567, 6.902, 5.709], [9.001, 3.848, 9.613], [7.296, 6.911, 11.247], [8.0, 9.818, 11.334], [9.976, 4.324, 5.677], [4.895, 9.647, 8.397], [7.15, 6.618, 8.31], [6.222, 2.207, 5.516], [0.567, 1.634, 13.413], [1.208, 7.163, 10.476], [7.487, 4.775, 5.244], [0.604, 3.731, 7.801], [3.409, 4.463, 6.236], [5.507, 8.925, 7.079], [6.265, 3.812, 5.802], [7.625, 3.973, 10.539], [2.467, 10.368, 14.108], [0.049, 7.833, 8.098], [6.868, 9.976, 10.18], [2.859, 7.511, 6.697], [0.58, 5.658, 12.7], [9.984, 9.557, 6.098], [5.454, 8.455, 17.204], [9.77, 0.587, 6.59], [8.823, 3.623, 23.742], [1.83, 8.874, 23.749], [7.074, 10.287, 24.228], [3.574, 1.228, 25.756], [5.795, 5.363, 17.133], [1.899, 8.618, 21.689], [1.832, 3.269, 21.706], [5.325, 2.375, 25.33], [1.873, 4.514, 20.029], [5.421, 2.032, 20.0], [3.579, 8.919, 25.708], [7.011, 0.776, 20.215], [7.042, 4.646, 22.088], [1.827, 6.152, 23.94], [7.076, 6.478, 25.752], [0.144, 4.757, 22.088], [7.075, 5.037, 24.226], [1.826, 3.624, 23.745], [5.934, 5.513, 13.834], [5.328, 3.621, 23.744], [3.575, 10.287, 24.231], [8.865, 9.813, 19.879], [8.825, 8.872, 23.746], [8.71, 3.412, 21.597], [0.077, 6.478, 25.754], [5.324, 0.9, 23.942], [7.076, 1.229, 25.752], [1.747, 1.876, 20.065], [5.072, 3.348, 18.104], [0.315, 0.586, 18.185], [8.824, 2.375, 25.327], [3.577, 3.67, 25.702], [3.365, 6.717, 18.19], [1.828, 7.623, 25.332], [1.826, 0.902, 23.941], [0.075, 1.23, 25.754], [3.577, 6.476, 25.752], [3.456, 9.98, 22.105], [8.242, 8.252, 16.957], [0.051, 6.676, 18.398], [0.076, 10.289, 24.23], [3.576, 5.037, 24.226], [0.178, 5.808, 20.338], [5.334, 7.061, 19.906], [8.74, 8.683, 21.662], [5.4, 3.422, 21.593], [0.106, 9.999, 22.046], [0.016, 2.227, 21.815], [3.56, 5.315, 14.55], [5.326, 7.624, 25.328], [1.826, 2.375, 25.33], [0.075, 8.92, 25.705], [5.48, 8.529, 21.585], [3.078, 4.135, 17.377], [1.785, 9.703, 19.984], [8.826, 0.899, 23.94], [3.562, 5.975, 20.467], [5.324, 8.872, 23.743], [0.012, 0.732, 20.386], [7.2, 7.536, 21.621], [5.326, 6.149, 23.937], [10.297, 7.441, 21.451], [7.073, 8.92, 25.702], [3.608, 2.297, 21.845], [7.076, 3.671, 25.704], [7.103, 10.079, 22.016], [0.073, 3.671, 25.701], [0.075, 5.039, 24.227], [8.826, 7.624, 25.331], [8.826, 6.151, 23.94], [1.87, 7.087, 20.256], [1.88, 2.821, 18.26], [0.105, 3.571, 18.12], [9.174, 4.393, 14.24], [5.026, 3.184, 15.988], [5.358, 9.877, 20.087], [0.363, 8.698, 16.855], [10.29, 6.606, 15.058], [3.048, 5.781, 11.833], [3.078, 3.808, 15.385], [9.647, 7.122, 16.768], [8.85, 1.892, 19.902], [1.111, 0.185, 16.504], [2.716, 9.78, 17.128], [6.846, 0.518, 18.058], [8.531, 5.432, 16.957], [8.732, 3.865, 18.008], [6.898, 4.248, 15.262], [4.735, 4.446, 19.794], [4.911, 0.008, 17.072], [7.006, 3.441, 18.545], [3.768, 1.691, 18.186], [8.702, 10.251, 17.564], [3.991, 8.0, 13.867], [3.569, 4.802, 22.109], [7.102, 2.183, 21.764], [1.813, 8.196, 18.362], [4.505, 6.376, 13.032], [5.206, 6.89, 18.013], [9.024, 4.682, 19.969], [7.706, 2.682, 11.503], [3.704, 7.492, 21.84], [5.71, 6.989, 11.651], [9.862, 0.345, 15.732], [3.654, 0.745, 20.362], [1.734, 1.959, 16.364], [9.502, 2.272, 14.63], [8.533, 2.755, 16.526]]}, "structure_after_r2SCAN": {"cell_angstrom": [10.5, 10.5, 31.0], "elements": "O O O O O O Si O Si Si Si O O O O O Si Si Si O O O O O O Si Si Si O O O Si O O O O Si O O O O Si O O O O Si Si O O Si Si O O Si O O O O O Si Si Si Si O O O Si O O O Si O O Hf O O Hf Hf Hf O O O Hf O O O O Hf O O O Hf O O Hf O O O O Hf O Hf O O Hf O O O O O O Hf Hf Hf O Hf Hf O O O Hf Hf O Hf O O O Hf O Hf O O O O O O O O Hf Hf O O Hf O O O O O O O Nb Nb O Nb O O O Nb Tm O Tm O O Tm O O O Tm Nb Nb O O O O O Tm O Tm O", "tags": "010001100100101110101101100111011110100001101111011100001100000110101010222211121121122122122121222111221222211122111111122211121211212121222211111111111111111111111111111111111111", "positions_angstrom": [[2.609, 7.785, 8.281], [7.646, 5.356, 11.466], [5.663, 5.964, 8.498], [4.306, 8.141, 6.333], [8.296, 1.01, 6.169], [7.957, 8.259, 11.889], [6.935, 1.822, 12.717], [8.242, 5.737, 7.493], [5.286, 4.387, 8.432], [-0.199, 5.31, 13.98], [10.488, 8.053, 6.447], [6.395, 3.799, 7.422], [2.744, 1.387, 11.581], [2.153, 3.563, 5.713], [6.062, 3.894, 9.847], [1.146, 9.76, 9.568], [1.968, 1.465, 12.991], [8.825, 5.439, 6.006], [1.261, 8.172, 9.135], [3.838, 4.085, 7.77], [4.78, 1.112, 10.052], [2.841, 2.644, 13.688], [0.274, 1.742, 6.002], [9.389, 10.318, 10.719], [4.758, 10.417, 14.799], [6.728, 1.001, 6.5], [0.624, 3.317, 6.247], [3.869, 9.714, 13.705], [7.724, 7.097, 9.705], [7.353, 2.382, 14.166], [6.477, 1.127, 8.127], [5.789, 0.191, 9.223], [0.786, 4.238, 14.752], [7.517, 0.304, 12.543], [5.329, 1.92, 12.466], [6.797, 8.0, 7.517], [0.079, 3.512, 9.384], [1.538, 8.068, 5.929], [9.853, 0.628, 8.197], [2.889, 5.972, 6.258], [6.051, 10.086, 6.076], [1.376, 5.801, 11.222], [0.392, 1.991, 9.953], [4.785, 4.361, 5.353], [4.356, 10.023, 12.191], [0.995, 4.56, 10.241], [4.318, 1.026, 11.569], [10.476, 0.425, 9.662], [9.567, 6.902, 5.709], [8.961, 3.845, 9.634], [7.234, 6.928, 11.232], [7.972, 9.814, 11.335], [9.976, 4.324, 5.677], [4.895, 9.647, 8.397], [7.15, 6.618, 8.31], [6.222, 2.207, 5.516], [0.427, 1.695, 12.978], [1.149, 7.218, 10.443], [7.487, 4.775, 5.244], [0.604, 3.731, 7.801], [3.409, 4.463, 6.236], [5.507, 8.925, 7.079], [6.265, 3.812, 5.802], [7.579, 3.969, 10.562], [2.289, 10.469, 13.856], [0.049, 7.833, 8.098], [6.855, 9.943, 10.163], [2.859, 7.511, 6.697], [0.408, 5.711, 12.525], [9.984, 9.557, 6.098], [5.309, 8.481, 16.82], [9.77, 0.587, 6.59], [8.617, 3.729, 23.377], [1.624, 8.98, 23.384], [6.867, 10.393, 23.862], [3.367, 1.334, 25.391], [5.502, 5.448, 16.813], [1.698, 8.774, 21.342], [1.603, 3.393, 21.328], [5.119, 2.48, 24.965], [1.691, 4.787, 19.882], [5.27, 2.244, 19.541], [3.372, 9.025, 25.342], [6.812, 0.862, 19.795], [6.834, 4.762, 21.73], [1.62, 6.258, 23.574], [6.87, 6.584, 25.386], [-0.137, 4.847, 21.728], [6.869, 5.143, 23.861], [1.62, 3.73, 23.38], [5.68, 5.512, 13.741], [5.122, 3.727, 23.378], [3.368, 10.392, 23.866], [8.676, 10.047, 19.56], [8.619, 8.978, 23.38], [8.511, 3.555, 21.255], [-0.13, 6.584, 25.389], [5.117, 1.006, 23.577], [6.869, 1.335, 25.387], [1.525, 2.051, 19.655], [4.764, 3.455, 17.768], [0.255, 0.686, 17.694], [8.618, 2.481, 24.962], [3.37, 3.775, 25.336], [3.093, 6.814, 17.826], [1.621, 7.729, 24.966], [1.619, 1.007, 23.576], [-0.132, 1.335, 25.389], [3.371, 6.582, 25.387], [3.268, 10.116, 21.725], [8.149, 8.482, 16.609], [-0.215, 6.944, 18.144], [-0.131, 10.394, 23.865], [3.369, 5.143, 23.861], [-0.031, 5.92, 19.957], [5.059, 7.266, 19.567], [8.528, 8.809, 21.295], [5.202, 3.572, 21.212], [-0.086, 10.119, 21.687], [-0.217, 2.31, 21.4], [3.212, 5.516, 14.381], [5.12, 7.73, 24.962], [1.619, 2.48, 24.964], [-0.132, 9.026, 25.34], [5.259, 8.675, 21.208], [2.728, 4.065, 17.036], [1.561, 9.904, 19.65], [8.619, 1.004, 23.574], [3.339, 6.127, 20.171], [5.117, 8.978, 23.378], [-0.155, 0.822, 19.989], [6.978, 7.678, 21.239], [5.12, 6.255, 23.572], [10.038, 7.538, 21.086], [6.866, 9.026, 25.337], [3.407, 2.445, 21.434], [6.869, 3.777, 25.339], [6.862, 10.199, 21.641], [-0.134, 3.777, 25.336], [-0.131, 5.145, 23.862], [8.62, 7.73, 24.966], [8.62, 6.257, 23.575], [1.658, 7.278, 19.932], [1.488, 2.581, 17.676], [0.066, 3.899, 17.976], [8.884, 4.52, 14.038], [4.712, 3.312, 15.612], [5.136, 10.043, 19.672], [0.293, 8.741, 16.357], [10.096, 6.714, 14.799], [2.954, 5.797, 11.71], [2.895, 3.897, 15.077], [9.37, 7.174, 16.49], [8.667, 2.132, 19.343], [1.048, -0.007, 15.81], [2.62, 9.813, 16.768], [6.703, 0.601, 17.73], [8.436, 5.414, 16.676], [8.644, 3.773, 17.816], [6.751, 4.304, 15.141], [4.582, 4.646, 19.418], [4.781, 0.04, 16.842], [6.777, 3.44, 17.557], [3.524, 1.724, 17.81], [8.643, 10.651, 17.059], [3.803, 8.086, 13.736], [3.464, 4.925, 21.773], [6.936, 2.296, 21.322], [1.593, 8.353, 18.025], [4.351, 6.447, 12.903], [4.935, 6.972, 17.678], [8.731, 4.801, 19.61], [7.664, 2.706, 11.561], [3.488, 7.631, 21.543], [5.631, 7.044, 11.581], [9.806, 0.28, 15.16], [3.433, 0.913, 19.97], [1.437, 1.896, 15.76], [9.669, 2.476, 14.462], [8.944, 2.403, 16.539]]}, "notes_on_the_results": {"known_limit": "Where our DFT code holds a lanthanide's 4f shell in the core, it uses pslibrary's PAW files with an added f projector. That projector was set by agreement with VASP, so a repeat in VASP isn't wholly independent. "}, "run_times": ["melt and quench of 2 cells with the learned potential PET-MAD, 64 runs (180 atoms): 2,581 to 5,042 s each on 4 vCPUs (AMD EPYC, Intel Xeon).", "r²SCAN relaxation in our DFT code, 128 runs (180 atoms): 157 to 736 s each on 16 vCPUs (AMD EPYC, Intel Xeon).", "HSE06 single point in our DFT code, 4 runs (180 atoms): 952 to 1,019 s each on 16 vCPUs (AMD EPYC)."]}